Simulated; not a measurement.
{"formula": "Sc2Ni9Al", "space_group": "P4/mmm", "property": "magnetic moments under pressure", "method": {"name": "r²SCAN, from cells of slightly less and more volume with the shape and atoms relaxed, at 0 K", "program": "dft", "known_error": "In our tests of r²SCAN on three strongly magnetic metals, the net moment's fall with pressure was within 12% of the measured one in two of them, but three times too small in YFe₂, and in 29 crystals whose d ln m/d ln V was 1 or more, another meta-GGA found no magnetic order in half, and typically differed by a factor of two in the rest."}, "caution": "The crystal's structure or ground state is in some doubt; see the notes after the results.", "structure": {"cell": {"a": 3.64, "c": 10.784}, "sites": [["Sc", "2g", 0, 0, 0.3283], ["Ni", "1c", 0.5, 0.5, 0], ["Ni", "2e", 0, 0.5, 0.5], ["Ni", "2h", 0.5, 0.5, 0.3274], ["Ni", "4i", 0, 0.5, 0.1546], ["Al", "1a", 0, 0, 0]], "relaxed_in": "r²SCAN", "starting_structure": "a calculated one from the Alexandria database"}, "values": {"log_moment_slope_with_log_volume": 1.12, "hydrostatic_bulk_modulus_GPa": 173}, "ground_state": {"method": "r²SCAN", "program": "dft", "energy_above_hull_meV_per_atom": 25, "magnetic_order": "ferromagnetic"}, "notes_on_the_results": {"notes": ["With 2% less and more volume (steps of 0.02 in ln V), and the shape and atoms relaxed, in the same magnetic order, the pressure changes by +3.62 and −3.31 GPa, which is a bulk modulus of 173 GPa. Each 1% of volume changes a by 0.34% and c by 0.31%.", "The integral of the spin density's size, which is 0.31 μB per atom, changes by −2.19% when squeezed and by +2.29% when stretched, so d ln m/d ln V is 1.12. The net moment changes by −0.018 and +0.020 μB per formula unit.", "The remaining notes are on the crystal's structure and ground state.", "DFT often gives a metal weak moments that the real one lacks, so this one's may not be real."]}, "run_times": {"this_property": ["r²SCAN relaxation in a fixed cell, 5 runs (12 atoms, 588 k-points, spin-polarised): from 12 s (1 step) to 30 s (2 steps) on 16 vCPUs, summing to 1.8 min."]}}